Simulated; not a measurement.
{"formula": "Mn6NiRh", "space_group": "P4/mmm", "property": "optical response and colour of a metal", "method": {"name": "r²SCAN", "program": "dft", "known_error": "In our tests on 21 metals, its reflectance near 633 nm missed the measured one by 4 percentage points in the median, but by 19 to 28 in copper, TiN and AuAl₂, and in an earlier test by 38 in VN."}, "notes": ["The spectrum is that of independent particles, without local fields or spin–orbit coupling. The free electrons' damping isn't calculated, but taken as 0.1 eV. The transitions between bands are smeared by 0.1 eV, and their lifetimes, which would smooth peaks and dips, are left out.", "A reflectance is a flat surface's at normal incidence, and the colour is that of its mirror reflection in daylight. They and ε are means over polarisations. The film is free-standing and has that mean ε, and the sunlight is AM1.5G. The sphere is far smaller than the wavelength, and a value for a range is a mean over photon energy.", "These are the figures of the magnetic order that is given, and can change much with that order. The plasma energy and colour can be far off if the moments are false.", "The lowest plasmon is taken as the first energy at which ε₁ rises through zero with an ε₂ under 2, or under 5 if that zero is sharp. The strongest peak of energy loss can lie far higher. Over 8 eV ε₁ often grazes zero, so the plasmon can be many eV wide, and another zero could have counted. Its energy hasn't been tested against measurement.", "The remaining notes are on the crystal's structure and ground state.", "A non-collinear magnetic order, of which none was calculated, may be lower.", "r²SCAN can give a metal moments that are too large, or that the real one lacks, and can choose the wrong order.", "r²SCAN's large moments on Mn made several metals' volumes over 5% too large in our tests."], "values": {"unscreened_plasma_energy_of_free_electrons_eV": 3.44, "least_unscreened_plasma_energy_over_polarisations_eV": 3.18, "polarisation_of_plasmon_and_onset": "along c", "lowest_plasmon_eV": 12.04, "interband_onset_eV": null, "reflectance_percent": {"450 nm": 56, "550 nm": 61, "633 nm": 60, "650 nm": 59}, "permittivity_at_633_nm": {"ε1": 6.2, "ε2": 34}, "interband_ε2": {"0.5 eV": 24, "0.75 eV": 20, "1 eV": 22, "1.25 eV": 30, "1.5 eV": 35, "2 eV": 34, "3 eV": 18, "5 eV": 8.1}, "colour_CIELAB": {"L*": 82, "a*": -2, "b*": 4, "C*": 5}, "sunlight_absorbed_by_an_opaque_piece_percent": 42, "daylight_through_a_10_nm_film_percent": 14, "width_of_hyperbolic_range_eV": 0.0, "absorption_of_a_small_sphere_in_water_um2_per_um3": {"400 to 700 nm": 11, "700 to 1350 nm": 3.2}, "mean_interband_ε2_from_800_to_2500_nm": 26}, "structure": {"cell": {"a": 3.813, "c": 7.385}, "sites": [["Mn", "1a", 0, 0, 0], ["Mn", "1b", 0, 0, 0.5], ["Mn", "4i", 0, 0.5, 0.2429], ["Ni", "1c", 0.5, 0.5, 0], ["Rh", "1d", 0.5, 0.5, 0.5]], "relaxed_in": "r²SCAN", "starting_structure": "a guess, made by putting other elements into another crystal's structure, and relaxing or resizing it with learned potentials"}, "ground_state": {"method": "r²SCAN", "program": "dft", "energy_above_hull_meV_per_atom": 18, "magnetic_order": "ferrimagnetic"}, "notes_on_the_results": {"notes": ["The free electrons' plasma energy is 3.44 eV (3.2 across c and 3.9 along c). The plasmon is given for light polarised along c, where the crystal conducts best. That polarisation's ε₁ first rises through zero at 0.82 eV, but with an ε₂ of 17 that is too damped to count as a plasmon. The lowest zero that is sharp, or has little loss, is the plasmon at 12.04 eV.", "Up to 8 eV, the mean ε₂ of the transitions between bands has a local peak of 35 at 1.6 eV. For light polarised along c, the ε₂ of the transitions between bands is already over 1 at 0.3 eV, the lowest energy that is looked at, so no onset is given. A clear window, in which it stays under 1 just above the plasmon, is looked for only where the plasmon lies under 5 eV.", "At 633 nm, depending on the polarisation, it reflects 59% across c and 61% along c, a contrast of 2 points.", "The absorption of a small sphere of it in water has no strong, clear peak between 0.5 and 5 eV, but rises to 65 μm² per μm³ by 5 eV. The sphere's plasmon needs ε₁ near −3.5 and a small ε₂.", "From 0.57 eV to 0.82 eV, ε₁ is negative for one polarisation and positive for another, and that is the widest of several such stretches. But to count as hyperbolic it has to be larger in size than ε₂ in both, and no such range is 0.05 eV wide. Within that stretch it comes nearest at 0.72 eV, where ε is 14 + 26i across c and −11 + 19i along c."]}, "run_times": {"this_property": ["r²SCAN single point with independent-particle optics (8 atoms, 810 k-points, 405-point k-mesh for the optics, 143 bands, k·p interpolation between the k-points, spin-polarised): 2.9 min on 4 vCPUs (Intel Xeon)."]}}